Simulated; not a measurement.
{"formula": "Hf2ZrGeO8", "space_group": "I-42m", "property": "Pockels effect", "method": {"name": "r²SCAN perturbation theory for χ⁽²⁾, the Raman tensors, the Born charges and the vibrations at Γ, in a clamped cell at 0 K and at low optical frequency", "program": "The DFT code, with our own scripts for combining those by Veithen, Gonze and Ghosez's formula", "known_error": "In our tests on ten bulk crystals with gaps over 1.5 eV in r²SCAN, a main entry was typically 16% from the measured one and 0.6 to 1.3 times it, but three or four times off against films of AlN and GaN, and other entries were rougher."}, "notes": ["r is in Voigt's notation, with x, y and z along a, b and c. Symmetry gives the entries that aren't listed, and all change sign in the inverted crystal.", "Each largest value is over all polarisations of the light and directions of the field. The field's sense, which isn't given, is the one that makes r positive, and its parts' signs follow that.", "A field E changes the refractive index n by −n³rE/2.", "The values leave out spin–orbit coupling.", "The remaining notes are on the crystal's structure and ground state.", "The gap in r²SCAN is typically 20 to 30% too narrow, by our tests."], "structure": {"cell": {"a": 4.993, "c": 10.47}, "sites": [["Hf", "4d", 0, 0.5, 0.25], ["Zr", "2a", 0, 0, 0], ["Ge", "2b", 0, 0, 0.5], ["O", "8i", 0.1974, 0.1974, 0.1604], ["O", "8i", 0.2137, 0.2137, 0.4108]], "relaxed_in": "r²SCAN", "starting_structure": "a calculated one, made by putting other elements into a structure from the Materials Project or the Crystallography Open Database and relaxing it with the learned potential PET-OMat"}, "values": {"largest_r_pm_per_V": 1.74, "largest_n3r_pm_per_V": 17.0, "largest_n3r_over_the_permittivity_along_the_field_pm_per_V": 0.72, "of_the_largest_r": {"light_polarised": "at θ = 47° from z and φ = 45° from x", "field": "at θ = 74° from z and φ = 45° from x", "electrons_part_pm_per_V": 0.55, "ions_part_pm_per_V": 1.19, "clamped_permittivity_along_the_field": 26.2, "vibrations_that_give_most": [{"frequency_cm-1": 566, "part_pm_per_V": 0.84, "kinetic_energy": "92% on O"}, {"frequency_cm-1": 115, "part_pm_per_V": 0.34, "kinetic_energy": "39% on O, 37% on Hf and 15% on Zr"}]}, "of_the_largest_n3r_over_the_permittivity": {"light_polarised": "at θ = 56° from z and φ = 45° from x", "field": "at θ = 38° from z and φ = 45° from x", "refractive_index": 2.148, "r_pm_per_V": 1.45, "electrons_part_pm_per_V": 0.54, "ions_part_pm_per_V": 0.91, "clamped_permittivity_along_the_field": 19.9, "vibrations_that_give_most": [{"frequency_cm-1": 252, "part_pm_per_V": -0.5, "kinetic_energy": "56% on O, 31% on Hf and 12% on Zr"}, {"frequency_cm-1": 566, "part_pm_per_V": 0.5, "kinetic_energy": "92% on O"}]}, "r_pm_per_V": {"r41": -1.68, "r63": -0.91}, "electrons_parts_pm_per_V": {"r41": -0.5, "r63": -0.47}, "ions_parts_pm_per_V": {"r41": -1.17, "r63": -0.44}, "refractive_indices_for_light_polarised": {"across c": 2.171, "along c": 2.099}}, "ground_state": {"method": "r²SCAN", "program": "dft", "energy_above_hull_meV_per_atom": 11, "magnetic_order": "none"}, "notes_on_the_results": {"notes": ["The electrons' response keeps r²SCAN's own gap, which is about 4.8 eV on its k-mesh, though a mesh can miss the band edges. The cell is clamped, as above its acoustic resonances, so the part that a piezoelectric strain adds is left out.", "The product n³r is largest for about the same light and field as r."]}, "run_times": {"this_property": ["r²SCAN DFPT Raman tensors and χ⁽²⁾ with their ground state (12 atoms, 4×4×4 k-mesh, further k-points of its own for the field's response): 30 s on 16 vCPUs (AMD EPYC).", "r²SCAN DFPT Γ-point phonons, permittivity and Born charges with their ground state (12 atoms, 75 k-points, further k-points of its own for the field's response): 62 s on 4 vCPUs (Intel Xeon Platinum 8488C).", "Together these used 12 vCPU-minutes."]}}